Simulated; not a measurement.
{"formula": "ZnBeSe2", "space_group": "P-4m2", "property": "dielectric response", "method": {"name": "r²SCAN perturbation theory, at 0 K", "program": "dft", "known_error": "In our tests against measurements, in r²SCAN, electronic permittivities of main-group and closed-shell compounds were typically 4% too high (65 crystals), and static ones under 20 were 4% off (85, mostly measured at room temperature)."}, "notes": ["The indices and the reflectance, at normal incidence, hold well below the gap and above the vibrations, and the polarisability is by Clausius and Mossotti's relation. A single permittivity is a mean over directions, and the single index and the reflectance follow from the mean electronic permittivity. The principal indices are listed lowest first, and the birefringence is their spread.", "Tensors have x along a and y in the plane of a and b, and a Born tensor is that of the atom at its site's listed position, with a row for each direction of the field.", "The listed frequencies are harmonic, at Γ and transverse, with each degenerate set given once. Stability away from Γ wasn't calculated.", "The static permittivity is for a cell that keeps its shape, so it leaves out any part from a piezoelectric strain.", "The remaining notes are on the crystal's structure and ground state.", "The gap in r²SCAN is typically 20 to 30% too narrow, by our tests."], "caution": "Some of these results are doubtful; see the notes after them.", "structure": {"cell": {"a": 3.812, "c": 5.469}, "sites": [["Zn", "1a", 0, 0, 0], ["Be", "1c", 0.5, 0.5, 0.5], ["Se", "2g", 0, 0.5, 0.275]], "relaxed_in": "r²SCAN", "starting_structure": "a calculated one from the Open Quantum Materials Database"}, "values": {"static_permittivity": 8.62, "electronic_permittivity": 5.97, "ionic_permittivity": 2.65, "refractive_index": 2.44, "principal_refractive_indices": [2.435, 2.435, 2.458], "birefringence": 0.023, "reflectance_below_the_gap": 0.176, "electronic_polarisability_Å3_per_formula_unit": 11.8, "static_permittivity_tensor": [[8.69, 0, 0], [0, 8.69, 0], [0, 0, 8.48]], "electronic_permittivity_tensor": [[5.93, 0, 0], [0, 5.93, 0], [0, 0, 6.04]], "born_charges_e": [{"site": "Zn", "mean": 1.97, "tensor": [[1.89, 0, 0], [0, 1.89, 0], [0, 0, 2.14]]}, {"site": "Be", "mean": 1.74, "tensor": [[1.83, 0, 0], [0, 1.83, 0], [0, 0, 1.57]]}, {"site": "Se", "mean": -1.86, "tensor": [[-1.99, 0, 0], [0, -1.73, 0], [0, 0, -1.86]]}], "infrared_active_frequencies_cm-1": [104, 219, 222, 423, 513], "permittivity_that_each_adds": [0.32, 0.49, 0.58, 1.04, 0.23], "other_optical_frequencies_cm-1": [209], "highest_polar_longitudinal_frequency_cm-1": 543}, "ground_state": {"method": "r²SCAN", "program": "dft", "energy_above_hull_meV_per_atom": 27, "magnetic_order": "none"}, "notes_on_the_results": {"notes": ["The k-mesh may be coarse for the vibrations. It wasn't refined further, since a small error in their forces would change the static permittivity by under 4%.", "Of the 2.65 that the ions add to the mean permittivity, 1.04 comes from the vibration at 423 cm⁻¹ (kinetic energy 91% Be), 0.58 from that at 222 cm⁻¹ (71% Zn and 29% Se) and 0.49 from that at 219 cm⁻¹ (59% Se and 41% Zn). The lowest vibration that adds 0.1 or more is at 104 cm⁻¹ (64% Se and 31% Zn), and adds 0.32. The polar vibrations' mean frequency, weighted by what each adds and taken over inverse squares, is 214 cm⁻¹.", "The lowest optical vibration's kinetic energy is 64% Se and 31% Zn, and the highest one's 96% Be."]}, "run_times": {"this_property": ["r²SCAN DFPT Γ-point phonons, permittivity and Born charges with their ground state (4 atoms, 108 k-points, 256-point k-mesh for the density and further k-points of its own for the field's response): 32 s on 4 vCPUs (AMD EPYC)."]}}